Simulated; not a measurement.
{"formula": "La2Rh5Zn12", "space_group": "R-3m", "property": "optical response and colour of a metal", "method": {"name": "r²SCAN", "program": "dft", "known_error": "In our tests on 21 metals, its reflectance near 633 nm missed the measured one by 4 percentage points in the median, but by 19 to 28 in copper, TiN and AuAl₂, and in an earlier test by 38 in VN."}, "notes": ["The spectrum is that of independent particles, without local fields or spin–orbit coupling. The free electrons' damping isn't calculated, but taken as 0.1 eV. The transitions between bands are smeared by 0.1 eV, and their lifetimes, which would smooth peaks and dips, are left out.", "A reflectance is a flat surface's at normal incidence, and the colour is that of its mirror reflection in daylight. They and ε are means over polarisations. The film is free-standing and has that mean ε, and the sunlight is AM1.5G. The sphere is far smaller than the wavelength, and a value for a range is a mean over photon energy.", "r²SCAN misplaces the f levels of La, so the transitions from or to them are unreliable.", "The lowest plasmon is taken as the first energy at which ε₁ rises through zero with an ε₂ under 2, or under 5 if that zero is sharp. The strongest peak of energy loss can lie far higher. Over 8 eV ε₁ often grazes zero, so the plasmon can be many eV wide, and another zero could have counted. Its energy hasn't been tested against measurement."], "values": {"unscreened_plasma_energy_of_free_electrons_eV": 2.72, "polarisation_of_plasmon_and_onset": "none, as they are those of the mean ε", "lowest_plasmon_eV": 12.46, "interband_onset_eV": null, "reflectance_percent": {"450 nm": 56, "550 nm": 54, "633 nm": 59, "650 nm": 60}, "permittivity_at_633_nm": {"ε1": -6.2, "ε2": 18}, "interband_ε2": {"0.5 eV": 105, "0.75 eV": 74, "1 eV": 45, "1.25 eV": 34, "1.5 eV": 26, "2 eV": 18, "3 eV": 12, "5 eV": 6.5}, "plasmonic_quality_−ε1/ε2_at_633_nm": 0.34, "colour_CIELAB": {"L*": 79, "a*": 2, "b*": 0, "C*": 2}, "sunlight_absorbed_by_an_opaque_piece_percent": 38, "daylight_through_a_10_nm_film_percent": 25, "width_of_hyperbolic_range_eV": 0.0, "absorption_of_a_small_sphere_in_water_um2_per_um3": {"400 to 700 nm": 17, "700 to 1350 nm": 4.7}, "mean_interband_ε2_from_800_to_2500_nm": 52}, "structure": {"cell": {"a": 9.072, "c": 13.016}, "sites": [["La", "6c", 0, 0, 0.3251], ["Rh", "6c", 0, 0, 0.1], ["Rh", "9d", 0.5, 0, 0.5], ["Zn", "18f", 0.2834, 0, 0], ["Zn", "18h", 0.1646, 0.8354, 0.1777]], "relaxed_in": "r²SCAN", "starting_structure": "a calculated one from the Alexandria database"}, "ground_state": {"method": "r²SCAN", "program": "dft", "energy_above_hull_meV_per_atom": 94, "magnetic_order": "none"}, "notes_on_the_results": {"notes": ["The free electrons' plasma energy is 2.72 eV (2.7 across c and 2.8 along c). With the transitions between bands, the lowest plasmon lies at 12.46 eV, where the mean ε₁ rises through zero and ε₂, with the free electrons' part, is 1.3.", "The mean ε₂ of the transitions between bands is already over 1 at 0.3 eV, the lowest energy that is looked at, so no onset is given. A clear window, in which it stays under 1 just above the plasmon, is looked for only where the plasmon lies under 5 eV.", "At 633 nm, by axis, ε is −3.3 + 17i across c and −12 + 22i along c. Depending on the polarisation, it reflects 55% across c and 67% along c, a contrast of 12 points.", "The absorption of a small sphere of it in water has no strong, clear peak between 0.5 and 5 eV, but rises to 79 μm² per μm³ by 5 eV. The sphere's plasmon needs ε₁ near −3.5 and a small ε₂.", "From 0.3 eV, the lowest energy that is looked at, to 0.39 eV, ε₁ is negative for one polarisation and positive for another. But to count as hyperbolic it has to be larger in size than ε₂ in both, and no such range is 0.05 eV wide. Within that stretch it comes nearest at 0.32 eV, where ε is −23 + 153i across c and 12 + 190i along c."]}, "run_times": {"this_property": ["r²SCAN single point with independent-particle optics (19 atoms, 200 k-points, 269 bands, k·p interpolation between the k-points): 7.8 min on 4 vCPUs (Intel Xeon)."]}}